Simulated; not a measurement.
{"formula": "Ca2SeBr2", "space_group": "P-3m1", "property": "relaxed structure and formation energy", "method": {"name": "r²SCAN+rVV10", "program": "dft", "known_error": "On layered crystals in our tests, it missed measured formation enthalpies by 0.08 eV per atom and volumes by 1.9% on average. Its competing phases and elements may have used any of our builds. Put on one zero, their energies agreed within 0.13 meV per atom in nine of ten, but about one magnetic run in fifty ended in another state."}, "notes": ["A learned potential took the relaxation's first steps, and DFT finished it. No distortion of lower symmetry was looked for, except any that an order of spins or orbitals brings, so the crystal may be unstable against one.", "The hull is built from a list of measured and predicted phases of these elements, in the same method. Most of those were relaxed by a learned potential and then loosely by DFT, which in a few left the potential's cell as it was.", "The formation energy is relative to fcc Ca, trigonal Se and solid Br₂.", "The gap in r²SCAN+rVV10 is typically 20 to 30% too narrow, by our tests."], "structure": {"cell": {"a": 4.202, "c": 9.659}, "sites": [["Ca", "2d", "1/3", "2/3", 0.1768], ["Se", "1a", 0, 0, 0], ["Br", "2d", "1/3", "2/3", 0.6618]], "relaxed_in": "r²SCAN+rVV10", "before_relaxation": {"source": "a calculated one from the Alexandria database", "space_group": "C2/m", "cell": {"a": 7.366, "b": 4.253, "c": 10.421, "beta": 90.53}, "sites": [["Ca", "4i", 0.331, 0, 0.8348], ["Se", "2a", 0, 0, 0], ["Br", "4i", 0.3376, 0, 0.3157]]}}, "values": {"formation_energy_eV_per_atom": -2.312, "energy_above_hull_meV_per_atom": 2, "cohesive_energy_eV_per_atom": 4.33, "band_gap_eV": 3.63, "gap_is_direct": false, "least_direct_gap_eV": 4.24, "density_g_per_cm3": 3.59, "volume_Å3_per_atom": 29.54, "magnetic_order": "none", "dimensions_of_bonding": 2, "is_polar": false, "nearest_neighbours_Å": {"Ca–Br": 2.88, "Ca–Se": 2.97}, "neighbours": {"Ca": "3 Br at 2.88 Å and 3 Se at 2.97 Å [CaBr₃Se₃ octahedron]", "Se": "6 Ca at 2.97 Å", "Br": "3 Ca at 2.88 Å"}, "lowest_mixture_of_other_formulas": [{"formula": "CaBr2", "space_group": "R-3m", "share_of_atoms": 0.6, "formation_energy_eV_per_atom": -2.298, "structure_is_from": "Alexandria"}, {"formula": "CaSe", "space_group": "Fm-3m", "share_of_atoms": 0.4, "formation_energy_eV_per_atom": -2.337, "structure_is_from": "the Materials Project"}], "energy_above_that_mixture_meV_per_atom": 2}, "notes_on_the_results": {"notes": ["The crystal's relaxation began in space group C2/m with 5 atoms in the primitive cell, and ended within 0.03 Å of the higher symmetry of space group P-3m1.", "Through its 3 Se and 3 Br, Ca shares edges with 9 Ca, and corners with 3 Ca (Ca–Se–Ca 180°).", "The strongest bonds, judged by their lengths, form layers, and the shortest contact between those is Br–Br at 3.96 Å.", "The CaBr₂ in the mixture lies 7 meV per atom below a measured form, which is in space group Pnnm (COD 4031227).", "No other structure of this formula was found to lie lower.", "No moments survive from a start with parallel spins.", "The band gap is indirect, from Γ to M. The least direct gap lies at M."]}, "run_times": {"relaxation_and_ground_state": ["The learned potential PET-MAD, first guess at the structure, which DFT may not use (5 atoms): 11 s on 4 vCPUs (Intel Xeon).", "r²SCAN+rVV10 single point (5 atoms, 72 k-points, spin-polarised): 10 s on 4 vCPUs (Intel Xeon).", "r²SCAN+rVV10 relaxation (5 atoms, 72 k-points, 6 steps): 14 s on 4 vCPUs (Intel Xeon).", "r²SCAN+rVV10 relaxation (5 atoms, 243 k-points, 3 steps): 7 s on 16 vCPUs (Intel Xeon).", "r²SCAN+rVV10 single point with band energies, 2 runs (5 atoms, 64 k-points): 5 s (bands at 17 k-points) and 9 s (bands at 128 k-points) on 4 vCPUs (Intel Xeon).", "Together these used 5.1 vCPU-minutes."]}}